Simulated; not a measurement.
{"formula": "Sr2Rh3Sb2", "space_group": "C2/m", "property": "optical response and colour of a metal", "method": {"name": "r²SCAN", "program": "dft", "known_error": "In our tests on 21 metals, its reflectance near 633 nm missed the measured one by 4 percentage points in the median, but by 19 to 28 in copper, TiN and AuAl₂, and in an earlier test by 38 in VN."}, "notes": ["The spectrum is that of independent particles, without local fields or spin–orbit coupling. The free electrons' damping isn't calculated, but taken as 0.1 eV. The transitions between bands are smeared by 0.1 eV, and their lifetimes, which would smooth peaks and dips, are left out.", "A reflectance is a flat surface's at normal incidence, and the colour is that of its mirror reflection in daylight. They and ε are means over polarisations. The film is free-standing and has that mean ε, and the sunlight is AM1.5G. The sphere is far smaller than the wavelength, and a value for a range is a mean over photon energy.", "The lowest plasmon is taken as the first energy at which ε₁ rises through zero with an ε₂ under 2, or under 5 if that zero is sharp. The strongest peak of energy loss can lie far higher. Over 8 eV ε₁ often grazes zero, so the plasmon can be many eV wide, and another zero could have counted. Its energy hasn't been tested against measurement."], "structure": {"cell": {"a": 11.865, "b": 4.162, "c": 7.324, "beta": 114.33}, "sites": [["Sr", "4i", 0.3722, 0, 0.2539], ["Rh", "2a", 0, 0, 0], ["Rh", "4i", 0.1575, 0, 0.4334], ["Sb", "4i", 0.3599, 0, 0.7815]], "relaxed_in": "r²SCAN", "starting_structure": "a calculated one from the Alexandria database"}, "values": {"unscreened_plasma_energy_of_free_electrons_eV": 3.05, "least_unscreened_plasma_energy_over_polarisations_eV": 1.11, "polarisation_of_plasmon_and_onset": "in the direction in which the crystal conducts best", "lowest_plasmon_eV": 13.34, "interband_onset_eV": null, "reflectance_percent": {"450 nm": 41, "550 nm": 47, "633 nm": 46, "650 nm": 47}, "permittivity_at_633_nm": {"ε1": 1.2, "ε2": 13}, "interband_ε2": {"0.5 eV": 45, "0.75 eV": 29, "1 eV": 19, "1.25 eV": 17, "1.5 eV": 17, "2 eV": 13, "3 eV": 9.3, "5 eV": 5.2}, "colour_CIELAB": {"L*": 74, "a*": -3, "b*": 6, "C*": 7}, "sunlight_absorbed_by_an_opaque_piece_percent": 49, "daylight_through_a_10_nm_film_percent": 33, "width_of_hyperbolic_range_eV": 0.53, "absorption_of_a_small_sphere_in_water_um2_per_um3": {"400 to 700 nm": 21, "700 to 1350 nm": 6.6}, "mean_interband_ε2_from_800_to_2500_nm": 24}, "ground_state": {"method": "r²SCAN", "program": "dft", "energy_above_hull_meV_per_atom": 118, "magnetic_order": "none"}, "notes_on_the_results": {"notes": ["The free electrons' plasma energy is 3.05 eV (4.0 along b, 3.3 at 46° from c and 1.1 at 22° from a). The plasmon is given for light polarised in the direction in which the crystal conducts best. That polarisation's ε₁ first rises through zero at 5.13 eV, but with an ε₂ of 4.1 that is too damped to count as a plasmon. With such a loss a zero counts only if its width is under a fifth of its energy, and this one's width is 2.27 eV. The lowest zero that is sharp, or has little loss, is the plasmon at 13.34 eV.", "For light polarised in the direction in which the crystal conducts best, the ε₂ of the transitions between bands is already over 1 at 0.3 eV, the lowest energy that is looked at, so no onset is given. A clear window, in which it stays under 1 just above the plasmon, is looked for only where the plasmon lies under 5 eV.", "At 633 nm, by axis, ε is −0.81 + 14i along b, −0.23 + 11i at 55° from a and 4.6 + 14i at 31° from c. Depending on the polarisation, the reflectance runs from 44 to 49%, a contrast of 5 points.", "The absorption of a small sphere of it in water has no strong, clear peak between 0.5 and 5 eV, but rises to 65 μm² per μm³ by 5 eV. The sphere's plasmon needs ε₁ near −3.5 and a small ε₂.", "From 0.59 eV to 1.12 eV the crystal is hyperbolic: ε₁ is negative for one polarisation and positive for another, and in both larger in size than ε₂. The loss matters least at 0.88 eV, where ε is −32 + 27i along b and 16 + 13i at 23° from a. Its lower end is set by the negative ε₁, and just beyond it ε is −68 + 69i along b. Its upper end is set by the negative ε₁, and just beyond it ε is −16 + 16i along b."]}, "run_times": {"this_property": ["r²SCAN single point with independent-particle optics (7 atoms, 450 k-points, 124 bands, k·p interpolation between the k-points): 2.2 min on 4 vCPUs (AMD EPYC)."]}}